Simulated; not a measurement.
{"property": "adsorption energy", "adsorbate": "H2S", "adsorbate_name": "hydrogen sulfide", "adsorbate_formula": "H2S", "surface": "bare monoclinic ZrO₂(-111)", "series": ["Adsorption of the hydrides of Si, P, S and Cl on bare monoclinic ZrO₂(-111), changing the element", "Adsorption of the hydrides of group 16 on bare monoclinic ZrO₂(-111), changing the element", "Adsorption of H2S and the thiols, RSH, on bare monoclinic ZrO₂(-111), changing the group R", "Adsorption of H2S on bare oxides, changing the oxide", "Adsorption of H2S on monoclinic ZrO₂(-111), changing how the surface is ended"], "definition": "The energy of the slab with one adsorbate, less those of the relaxed clean slab and the free adsorbate, so that a negative one means binding. It has no zero-point, thermal or spin–orbit term.", "method": "Plane-wave PAW DFT, with a dipole correction and Gaussian smearing of 0.01 eV, extrapolated to none. r²SCAN+rVV10 relaxed the slabs at a cutoff of 570 eV with the Γ point. rev-vdW-DF2, RPBE-D3, HSE06-D3 and ωB97M-V are self-consistent single points on those structures, at 510 eV (570 for ωB97M-V). D3 is the dftd3 library's, with zero damping for RPBE and Becke–Johnson damping for HSE06. The free adsorbate is in a box, at Γ. The DFT code's cutoffs are the middle of a smooth edge, and its single points have its search for lower electronic states. The slab's runs have no spin, and that with the adsorbate was tested for a magnetic state.", "slab": "The slab was cut from the bulk crystal, with 3 trilayers, of which the lowest is held. Its back is bare and relaxed. Its cell has 72 O and 36 Zr, and one adsorbate on one side, which is 0.75 per nm².", "search": "The learned potential PET-MAD with D3 and another learned potential proposed poses from 208 starts and 48 further moves. DFT took a few steps in 13 trials, and went on to relax 5. The search was for the whole molecule, and didn't look for its reactions, whose products may lie much lower. Starts were put in contact, so a barrier may lie between the gas and a structure here.", "known_errors": "Against 25 measured energies of small molecules on bare MgO, TiO₂ and ZnO, r²SCAN+rVV10 passed our check. It missed them by 0.12 eV on average (20% of their mean), always binding too strongly, and changes between like cases by 0.08 eV (23%). The other methods' errors in the energies were 9% in rev-vdW-DF2, 17% in RPBE-D3, 24% in HSE06-D3 and 19% in ωB97M-V. None of those adsorbates had S, so this case counts as unchecked. In 76 adsorptions of molecules on silicon and, less often, its oxide and nitride, mostly weak ones, the mean differences from our values corrected to CCSD(T) were 8% (0.05 eV) for r²SCAN+rVV10, 10% for rev-vdW-DF2, 12% for ωB97M-V, 15% for RPBE-D3 and 17% for HSE06-D3. In 70 random cases, two searches that were at least as thorough as this one differed by over 0.05 eV in five (by up to 1.2 eV, or about 50%), and in a sixth only one of them found a minimum with the molecule whole. So a lower structure is missed in a few per cent or more. In 25 cases, 1.3 to 2 times the area moved the energy by 0.02 eV on average (1%), and 0.19 at most. In 27 cases on nine crystalline faces, a slab half as thick again moved it by 0.01 eV on average (1%) and 0.08 at most, but on rutile TiO₂(110) the thickness moved it by up to 0.3 eV (12%).", "adsorption_energy_eV": {"r²SCAN+rVV10": -0.84, "rev-vdW-DF2": -0.75, "RPBE-D3": -0.67, "HSE06-D3": -0.89, "ωB97M-V": -0.79}, "agreement": "The 5 functionals agree on the sign. They span 0.22 eV, or 26% of r²SCAN+rVV10's value.", "lower_product_from_another_start": {"about": "So in r²SCAN+rVV10 the whole adsorbate is at best metastable. The barrier to this wasn't calculated and may be high, and other products may lie lower.", "binding": "It is split into SH (bonded to the surface's Zr) and H (bonded to the surface's O). Within the adsorbate 1 S–H bond opened.", "energy_from_the_same_zero_eV": {"r²SCAN+rVV10": -1.52, "rev-vdW-DF2": -1.28, "RPBE-D3": -1.15, "HSE06-D3": -1.64, "ωB97M-V": -1.58}}, "log10_of_the_desorption_rate_per_s": {"about": "Only an estimate, which takes the binding energy for the barrier. Its prefactor of 1e15 per second is assumed, and could be off by two or three powers of ten. Each 0.1 eV of error in the energy is about another, and r²SCAN+rVV10 mostly binds too strongly, so the true rate is probably higher, and may lie outside the range. A reaction may come first.", "150 °C": {"r²SCAN+rVV10": 5, "range_over_the_functionals": [4, 7]}, "300 °C": {"r²SCAN+rVV10": 8, "range_over_the_functionals": [7, 9]}}, "in_r²SCAN+rVV10": {"geometry": {"about": "A bond here is a distance within 0.4 Å of the sum of two covalent radii, or 0.3 Å with H.", "binding": "Its S is bonded to 1 Zr of the surface. It donates 1 hydrogen bond.", "bonds_to_the_surface": {"adsorbate S (which had bonds to 2 H) to surface Zr (which had bonds to 6 O)": {"ang": [2.85], "bond_index_ICOBI": [0.34]}}, "hydrogen_bonds_ang": [{"adsorbate S–H···O": 1.84}], "height_of_its_lowest_S_over_the_outermost_O_ang": 1.62, "its_most_changed_bonds_free_and_adsorbed_ang": {"S–H": [[1.341, 1.383], [1.341, 1.345]]}, "angles_free_and_adsorbed_deg": {"at its bonded S": [[91.9], [94.7]]}, "largest_move_in_the_slab_but_for_H_ang": {"O": 0.15}, "shortest_distance_to_its_periodic_images_ang": 10.47}, "parts_of_the_energy_eV": {"straining_the_slab": 0.15, "straining_the_adsorbate": 0.03, "joining_the_two_in_those_shapes": -1.02}, "rVV10's_term_within_the_whole_eV": -0.19, "bader_charges_e": {"net_on_the_adsorbate's_atoms": 0.03, "at_its_closest_bonds_before_and_after": {"adsorbate S (which had bonds to 2 H)": [0.06, -0.13], "surface Zr (which had bonds to 6 O)": [2.65, 2.65]}}, "dipole_of_the_free_adsorbate_debye": 1.01, "shift_of_the_vacuum_level_on_adsorption_eV": -0.1, "vibrations": {"about": "Harmonic and unscaled. The slab is fixed but for atoms bonded to the adsorbate (unless 6.5 or more times as heavy as their partner), so some modes are partly the slab's. The zero-point change is with all of it fixed. The adsorbed list has only modes with over 12% of their kinetic energy on the adsorbate. Modes against the surface are rough, and those under 100 cm⁻¹ aren't listed.", "free_per_cm": [2717, 2702, 1202], "adsorbed_per_cm": [2672, 2185, 1203, 687, 458, 389, 157], "change_of_zero_point_energy_on_adsorption_eV": 0.08}, "structure": {"about": "In Å, from the slab's nearest atom, with z along the outward normal.", "cell_ang": [[11.97, 0.0, 0.0], [-4.981, 11.115, 0.0], [0.0, 0.0, 26.0]], "adsorbate": ["S -1.46 -2.34 1.61", "H -0.69 -1.33 1.07", "H -0.41 -3.13 1.91"], "nearest_atoms_of_the_slab": ["O 0.00 0.00 0.00", "O -2.73 -0.84 -0.54", "O -0.07 -2.41 -1.29", "Zr -2.10 -2.99 -1.09", "Zr -1.49 0.98 -0.93", "Zr 1.15 -0.75 -1.47", "O -0.83 -4.75 -0.91", "O -3.30 -4.58 -0.46", "Zr 1.08 -4.22 -1.46", "O -0.52 0.27 -2.52"]}}, "orbital_levels_from_the_vacuum_eV": {"about": "A thin slab's edges differ from a thick crystal's, and may be those of either face. An empty level within 1.2 eV of the vacuum is left out.", "r²SCAN+rVV10": {"clean_slab_over_the_whole_zone": {"highest_filled": -6.85, "lowest_empty": -2.74}, "free_adsorbate": {"highest_filled": -6.54}, "with_the_adsorbate_on_the_mesh": {"highest_filled": -6.78, "lowest_empty": -2.61, "shares_of_those_on_the_adsorbate": [0.0, 0.0]}}, "HSE06": {"clean_slab_over_the_whole_zone": {"highest_filled": -7.54, "lowest_empty": -2.34}, "free_adsorbate": {"highest_filled": -7.17}, "with_the_adsorbate_on_the_mesh": {"highest_filled": -7.46, "lowest_empty": -2.21, "shares_of_those_on_the_adsorbate": [0.0, 0.0]}}}, "runs_below": "They are those on the slab with its adsorbate, and any that ran out of memory. The references' had like inputs, and are left out with their warnings. The first steps were stopped after six on purpose, which the DFT code can call a failure.", "run_times": ["relaxations with a learned potential, and not DFT, 2 runs (111 atoms): 2 to 21 s each on one shared H100.", "anneals by molecular dynamics, and relaxations with a learned potential, and not DFT (111 atoms): 29 s on one shared H100.", "search for poses with the learned potential PET-MAD-S 1.6.0 and D3 (111 atoms): 751 s on 16 vCPUs (AMD EPYC).", "r²SCAN+rVV10 first steps from several poses in the DFT code, 4 runs (111 atoms): 111 to 220 s each on 8 vCPUs (AMD EPYC).", "r²SCAN+rVV10 relaxation, 4 runs (111 atoms): 46 to 75 s each on 8 vCPUs (AMD EPYC).", "r²SCAN+rVV10 forces at displaced structures, for vibrations, in the DFT code (111 atoms): 611 s on 8 vCPUs (AMD EPYC).", "r²SCAN+rVV10 single point, 3 runs (111 atoms): 123 to 187 s each on 8 vCPUs (AMD EPYC).", "rev-vdW-DF2 and RPBE single points, 2 runs (111 atoms): 32 s each on 8 vCPUs (AMD EPYC).", "HSE06 single point, 2 runs (111 atoms): 18 to 19 s each on one H200.", "ωB97M-V single point (111 atoms): 30 s on one H100.", "ωB97M-V single point (111 atoms): 26 s on one H200."]}